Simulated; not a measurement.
{"formula": "InSnTe3", "space_group": "P-31m", "property": "band gap under pressure", "method": {"name": "r²SCAN+rVV10, from cells of slightly less and more volume with the shape and atoms relaxed, at 0 K", "program": "dft", "known_error": "In our tests of r²SCAN on nine mostly stiff crystals without moments, the gap's dE/d ln V was on average 1.0 eV from the measured one and its dE/dP 7 meV per GPa, though a soft crystal's error per GPa can be many times that."}, "notes": ["Its molecules, chains or layers are only weakly bound to one another, so the modulus, and any slope per GPa, is rough.", "The slopes leave out spin–orbit coupling, which can change them."], "caution": "Some of these results are doubtful; see the notes after them.", "structure": {"cell": {"a": 7.329, "c": 7.404}, "sites": [["In", "2c", "1/3", "2/3", 0], ["Sn", "2e", 0, 0, 0.185], ["Te", "6k", 0.3675, 0, 0.2613]], "relaxed_in": "r²SCAN+rVV10", "starting_structure": "a guess, made by putting other elements into another crystal's structure, and relaxing or resizing it with learned potentials"}, "values": {"gap_slope_with_pressure_meV_per_GPa": null, "gap_slope_with_log_volume_eV": null, "least_direct_gap_slope_with_log_volume_eV": null, "hydrostatic_bulk_modulus_GPa": 21.7}, "ground_state": {"method": "r²SCAN+rVV10", "program": "dft", "energy_above_hull_meV_per_atom": 65, "band_gap_eV": 0.44, "band_gap_with_spin_orbit_eV": 0.38, "magnetic_order": "none"}, "notes_on_the_results": {"notes": ["With 2% less and more volume (steps of 0.02 in ln V), and the shape and atoms relaxed, the pressure changes by +0.48 and −0.39 GPa, which is a bulk modulus of 21.7 GPa. Each 1% of volume changes a by 0.15% and c by 0.70%.", "The r²SCAN+rVV10 gap changes by −96 meV when squeezed and by +36 meV when stretched. Those make no single slope. The squeezed side alone gives a dE/d ln V of 4.81 eV and the stretched side 1.82, and neither counts as a result.", "The least direct gap changes by −37 meV when squeezed and by −16 meV when stretched. Those make no single slope. The squeezed side alone gives a dE/d ln V of 1.86 eV and the stretched side −0.79, and neither counts as a result.", "The remaining notes are on the crystal's structure and ground state.", "In r²SCAN+rVV10, a gap as narrow as this crystal's is often half the real one, or less."]}, "run_times": {"this_property": ["r²SCAN+rVV10 relaxation in a fixed cell, 5 runs (10 atoms, 5×5×5 k-mesh): from 7 s to 16 s (both of those: 4 steps) on 16 vCPUs, summing to 60 s.", "r²SCAN+rVV10 single point with band energies, 3 runs (10 atoms, 81 k-points, bands at 15 k-points): 20 to 24 s each on 4 vCPUs (Intel Xeon), summing to 65 s.", "Together these used 20 vCPU-minutes."]}}